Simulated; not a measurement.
{"formula": "ZnMoTeO6", "space_group": "P2_12_12", "property": "one free layer's structure and bands, and the energy to peel it off the crystal", "method": {"name": "r²SCAN+rVV10, with HSE06 for the gap that is marked so", "program": "dft", "known_error": "In our tests its exfoliation energies lay within the wide scatter of measurements for three crystals and 35% under the one measurement for a fourth, the gaps of 11 monolayers were on average a fifth narrower than tunnelling spectra give on a substrate (which itself narrows them), and the ionisation energies of three dichalcogenides were within 0.15 eV of the usual values on a substrate, so that with the narrow gaps their affinities came out 0.4 to 0.6 eV too large, while wide-gap BN's ionisation energy was 1.5 eV too small. Those tests were all without HSE06."}, "notes": ["X lies along the layer's a, and Y along its b.", "The layer's other figures leave out spin–orbit coupling.", "The shortest contact between the crystal's layers is O–O.", "The layer was relaxed with about 14 Å of vacuum between its images, keeping its symmetry, and wasn't tested for distortions or unstable vibrations. Its cell is converged to about 0.3% by its stress, with any steps made between relaxations in fixed cells.", "The space group and the ground state are the bulk crystal's, as are the sizes of the errors in the later notes, though their warnings about the method hold for the layer too.", "The remaining notes are on the crystal's structure and ground state.", "In a wide-gap oxide of Ti, V, Nb, Ta, Mo or W, the gap in r²SCAN+rVV10 is typically 0 to 15% below the measured edge of absorption, by our tests."], "caution": "Some of these results are doubtful; see the notes after them.", "structure": {"free_layer": {"layer_group_in_its_standard_setting": "p2_12_12", "cell": {"a": 4.985, "b": 5.267, "gamma": 90.0}, "columns": ["element", "x", "y", "height_Å"], "atoms": [["Zn", 0.5, 0.5, -0.226], ["Zn", 0.0, 0.0, 0.226], ["Mo", 0.0, 0.5, -2.751], ["Mo", 0.5, 0.0, 2.751], ["Te", 0.5, 0.0, -2.18], ["Te", 0.0, 0.5, 2.18], ["O", 0.1531, 0.2855, -3.774], ["O", 0.8469, 0.7145, -3.774], ["O", 0.2671, 0.6767, -1.84], ["O", 0.7329, 0.3233, -1.84], ["O", 0.2748, 0.1729, -0.943], ["O", 0.7252, 0.8271, -0.943], ["O", 0.2252, 0.6729, 0.943], ["O", 0.7748, 0.3271, 0.943], ["O", 0.2329, 0.1767, 1.84], ["O", 0.7671, 0.8233, 1.84], ["O", 0.3469, 0.7855, 3.774], ["O", 0.6531, 0.2145, 3.774]], "relaxed_in": "r²SCAN+rVV10"}, "bulk_crystal": {"cell": {"a": 5.019, "b": 5.241, "c": 8.812}, "sites": [["Zn", "2a", 0, 0, 0.0237], ["Mo", "2b", 0, 0.5, 0.6892], ["Te", "2b", 0, 0.5, 0.2478], ["O", "4c", 0.1523, 0.2845, 0.5722], ["O", "4c", 0.2238, 0.6745, 0.1072], ["O", "4c", 0.2367, 0.1772, 0.2068]], "relaxed_in": "r²SCAN+rVV10", "starting_structure": "a measured one from the Crystallography Open Database"}}, "values": {"exfoliation_energy_meV_per_Å2": 33.1, "exfoliation_energy_meV_per_atom": 48, "layer_band_gap_eV": 3.37, "layer_gap_is_direct": null, "layer_least_direct_gap_eV": 3.47, "layer_least_direct_gap_at": "a point near X", "layer_band_gap_hse06_eV": 4.25, "layer_band_gap_with_spin_orbit_eV": 3.35, "layer_ionisation_energy_eV": 8.14, "layer_electron_affinity_eV": 4.77, "layer_magnetic_order": "none", "layer_thickness_between_outermost_nuclei_Å": 7.55, "layer_strain_when_freed_percent": {"least": -0.7, "greatest": 0.5}, "layer_spacing_in_the_crystal_Å": 8.81, "shortest_contact_between_layers_Å": 2.84}, "ground_state": {"method": "r²SCAN+rVV10", "program": "dft", "energy_above_hull_meV_per_atom": 13, "magnetic_order": "none"}, "notes_on_the_results": {"notes": ["The layer's gap comes out indirect, with its valence top at S and its conduction bottom at X, but by under 0.1 eV, too little for the method to settle.", "In HSE06, by the DFT code, at the same positions and without spin–orbit coupling, the layer's gap is 4.25 eV, indirect by 0.18 eV. The crystal's gap in HSE06 is 4.13 eV.", "In the DFT code's r²SCAN+rVV10, the layer's gap is 3.35 eV with spin–orbit coupling and 3.37 eV without."]}, "run_times": {"this_property": ["r²SCAN+rVV10 single point, 6 runs (18 atoms): from 31 s (75 k-points) to 58 s (25 k-points, cell with vacuum) on 4 vCPUs, summing to 4.2 min.", "r²SCAN+rVV10 relaxation in a fixed cell, 4 runs (18 atoms, 25 k-points, cell with vacuum): from 53 s (6 steps) to 80 s (7 steps) on 16 vCPUs (AMD EPYC), summing to 4.3 min.", "r²SCAN+rVV10 single point with band energies, 6 runs (18 atoms, cell with vacuum): from 22 s (25 k-points, bands at 22 k-points) to 37 s (24 k-points, bands at 64 k-points) on 16 vCPUs (AMD EPYC), summing to 2.8 min.", "HSE06 single point with band energies, 2 runs (18 atoms, bands at 7 k-points): 1.8 min (24 k-points) and 3.8 min (12 k-points, cell with vacuum) on 16 vCPUs.", "r²SCAN+rVV10+SOC single point with band energies (18 atoms, 18 k-points, bands at 14 k-points, cell with vacuum): 79 s on 16 vCPUs (AMD EPYC).", "Together these used 4.0 vCPU-hours."]}}